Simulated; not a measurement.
{"formula": "BaCa5Te6", "space_group": "C2/m", "property": "point defect", "of": {"defect": "interstitial Ba"}, "method": {"name": "HSE06 supercell at one k-point, with the atoms held where r²SCAN+rVV10 left them after a search in PBEsol, and corrected for its size", "program": "VASP 6.6.1, with our DFT code for the band gap and the permittivities, and pydefect 0.10.1 for the correction"}, "notes": ["Charges from +2 to 0 were calculated, in a supercell of 48 atoms whose images lie 12.1 Å apart. There, at one mean-value k-point, away from Γ, VASP relaxed nine defect structures with PBEsol, and then, with r²SCAN+rVV10, the best at each charge that the defect held. A relaxation stops, often at its first step in the second functional, once it is predicted to gain under 4 meV more in the first or 8 meV in the second, and that gain is counted. One that runs out of steps may have up to 50 meV left. The size correction (after Kumagai and Oba) uses a static permittivity of 11.7 to 12.0 by axis.", "Only its likeliest places were calculated, so a lower one may have been missed. Only the nearest neighbours are listed, so longer bonds may be left out.", "The remaining notes are on the crystal's structure and ground state.", "The gap in r²SCAN+rVV10 is typically 20 to 30% too narrow, by our tests.", "With spin–orbit coupling a gap in r²SCAN+rVV10 is usually too narrow, so it needn't be nearer the real one than the gap without."], "caution": "Some of these results are doubtful; see the notes after them.", "values": {"host_band_gap_eV": 2.26, "stable_charges": [2, 1, 0], "further_charges_may_be_stable": true, "transition_levels": [{"charges": "+2/+1", "above_valence_band_eV": null, "below_conduction_band_eV": null}, {"charges": "+1/0", "above_valence_band_eV": null, "below_conduction_band_eV": null}]}, "structure": {"cell": {"a": 7.926, "b": 13.724, "c": 7.918, "beta": 109.57}, "sites": [["Ba", "2a", 0, 0, 0], ["Ca", "2d", 0, 0.5, 0.5], ["Ca", "4g", 0, 0.3323, 0], ["Ca", "4h", 0, 0.1632, 0.5], ["Te", "4i", 0.2622, 0, 0.7416], ["Te", "8j", 0.2391, 0.3257, 0.7414]], "relaxed_in": "r²SCAN+rVV10", "starting_structure": "a calculated one from the Alexandria database"}, "ground_state": {"method": "r²SCAN+rVV10", "program": "our DFT code", "energy_above_hull_meV_per_atom": 25, "magnetic_order": "none"}, "notes_on_the_results": {"notes": ["VASP then ran HSE06 on three of the defect's structures and on the perfect cell, with the atoms held. Those are the states that were stable in r²SCAN or might become so, and the hybrid hasn't tested any other charge. The valence-band top is the perfect cell's highest level, moved by r²SCAN's step from its k-point to the true top, and the gap of 2.3 eV is HSE06's by our DFT code. These values leave out spin–orbit coupling, which narrows the ground state's gap by 0.26 eV.", "A carrier is widely spread in the hybrid. In so small a cell its exchange with itself and the size correction then make its level too deep, so that isn't settled.", "As the Fermi level rises through the gap, the defect's charge goes from +2 to +1, then 0. (+2/+1) isn't settled, and came out 1.88 eV above the valence-band top and 0.38 eV below the conduction-band bottom. (+1/0) isn't settled: at a charge of 0, a further electron may well be held like the one before it, but this method can't show by how much. It isn't known whether the defect can turn negative.", "Counting from the valence-band top, the study from r²SCAN+rVV10's energies, in the same gap, has (+2/+1) at 1.95 eV; (+1/0) at 2.04 eV.", "At a charge of +2, it has 4 Te at 3.05 to 3.12 Å and 4 Ca at 3.32 to 3.50 Å, and 2 Ca atoms have moved 0.7 Å away from it. At a charge of +1, with one unpaired electron, it has 4 Te at 3.05 to 3.20 Å and 4 Ca at 3.16 to 3.54 Å, and 2 Ca atoms have moved 0.6 to 0.8 Å away from it.", "At a charge of +1 a carrier has a wide orbital, which in so small a cell gains up to 0.08 eV too much by exchange with itself, so it may be bound that much less.", "These further numbers aren't settled. By HSE06's own states, at +2, +1 and 0, (+1/0) lies 0.15 eV inside the conduction band. The energy of so spread an electron depends on the cell. At its one k-point, the perfect crystal's lowest empty level lies 0.39 eV above the conduction-band bottom, and the electron gains up to 0.08 eV by exchange with itself."], "on_the_method": {"known_error": "This sort of defect wasn't checked systematically, but donors' levels deeper than 0.1 eV were 0.3 eV from measured ones on average, and anion vacancies' 0.5 eV."}}, "run_times": {"this_property": ["Our DFT code, r²SCAN single point, 2 runs (12 atoms): 14 s (3×3×3 k-mesh) and 36 s (96 k-points) on 4 vCPUs (AMD EPYC).", "Our DFT code, r²SCAN single point with band energies, 2 runs (12 atoms, 3×3×3 k-mesh): 14 s (bands at 52 k-points) and 16 s (bands at 80 k-points) on 16 vCPUs (AMD EPYC).", "Our DFT code, r²SCAN single point with band energies (12 atoms, 3×3×3 k-mesh, bands at 26 k-points): 26 s on 4 vCPUs (AMD EPYC).", "Our DFT code, HSE06 single point with band energies, 2 runs (12 atoms, 3×3×3 k-mesh): 2.3 min (bands at 1 k-point) and 3.0 min (bands at 3 k-points) on 16 vCPUs (Intel Xeon).", "Our DFT code, r²SCAN single point with band energies (12 atoms, 60 k-points, bands at 4 k-points): 8 s on 4 vCPUs (AMD EPYC).", "Our DFT code, r²SCAN DFPT Γ-point phonons, permittivity and Born charges with their ground state (12 atoms, 36 k-points, further k-points of its own for the field's response): 2.3 min on 16 vCPUs (Intel Xeon).", "pydefect, finite-size charge corrections, 10 runs: 1 to 3 s each on 4 vCPUs (AMD EPYC), summing to 17 s.", "Its runs, timed or not, include those on the perfect crystal, and the semilocal search for the defect's structures."]}}